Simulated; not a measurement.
{"formula": "C12H12N2O2S2", "space_group": "P2_1/c", "property": "effective masses", "method": {"name": "r²SCAN+rVV10 without spin–orbit coupling or phonons, as the bare bands' conductivity masses, averaged over each edge's carriers at 300 K", "program": "The DFT code and BoltzTraP2 26.3.1"}, "notes": ["A carrier's mass is the harmonic mean over directions.", "The distance to the next band is the least at one k-point, among the states within 0.1 eV of the edge.", "A density-of-states mass gives the effective density of states at 300 K, and can lie under the conductivity mass where a band isn't parabolic.", "Values are capped at 50 mₑ. A heavier mass is only rough, and the interpolation's noise can make it far too light.", "Coordinates of k are in the reciprocal axes of the conventional cell.", "The remaining notes are on the crystal's structure and ground state.", "In a crystal of molecules, the gap in r²SCAN+rVV10 was typically 35 to 45% narrower than by G₀W₀ in our tests."], "structure": {"cell": {"a": 8.04, "b": 6.912, "c": 10.622, "beta": 91.51}, "sites": [["C", "4e", 0.0423, 0.0918, 0.478], ["C", "4e", 0.2, 0.0274, 0.9276], ["C", "4e", 0.2278, 0.0965, 0.049], ["C", "4e", 0.2723, 0.6449, 0.391], ["C", "4e", 0.3736, 0.7452, 0.4766], ["C", "4e", 0.3989, 0.6743, 0.597], ["H", "4e", 0.0506, 0.6973, 0.0542], ["H", "4e", 0.1286, 0.0623, 0.4023], ["H", "4e", 0.1245, 0.11, 0.8616], ["H", "4e", 0.2503, 0.6997, 0.2968], ["H", "4e", 0.4339, 0.6221, 0.9488], ["H", "4e", 0.477, 0.7423, 0.669], ["O", "4e", 0.344, 0.0599, 0.2465], ["N", "4e", 0.3244, 0.5073, 0.6331], ["S", "4e", 0.1566, 0.1892, 0.6134]], "relaxed_in": "r²SCAN+rVV10", "starting_structure": "a measured one from the Crystallography Open Database"}, "values": {"electron_mass_mₑ": 13, "electron_masses_by_direction_mₑ": {"along b": 6.5, "at 7° from [101]": 19, "at 9° from [10−1]": 33}, "electron_density_of_states_mass_mₑ": 8.7, "effective_density_of_conduction_states_at_300_K_per_cm3": 6.5e+20, "conduction_bottom_at": "zone-boundary point k = (0.5, 0, 0)", "distance_to_the_next_conduction_band_eV": 0.0, "hole_mass_mₑ": 4.6, "hole_masses_by_direction_mₑ": {"along b": 2.4, "along c": 4.6, "along a": "over 50"}, "hole_density_of_states_mass_mₑ": 6.0, "effective_density_of_valence_states_at_300_K_per_cm3": 3.7e+20, "valence_top_at": "zone-boundary point k = (0.5, 0, 0)", "distance_to_the_next_valence_band_eV": 0.0}, "ground_state": {"method": "r²SCAN+rVV10", "program": "dft", "energy_above_hull_meV_per_atom": 327, "magnetic_order": "none"}, "notes_on_the_results": {"notes": ["Holes, whose edge lies at the zone-boundary point k = (0.5, 0, 0): 2.37 mₑ along b, 4.64 along c and 57 along a, with a harmonic mean of 4.58. Their density-of-states mass, with all bands and valleys, is 6.04 mₑ. At the edge's own wavevector, the next band lies 0.18 eV lower. Among the states within 0.1 eV of the edge, that vertical distance falls to zero.", "The remaining notes are on the crystal's structure and ground state.", "Its volume ends 5% smaller than in the measured structure from which it began. The calculation leaves out thermal and zero-point expansion."], "on_the_method": {"known_error": "We have no test on crystals of molecules or on bands as narrow as its electrons' and holes', whose masses depend strongly on the functional, and whose real carriers often hop as small polarons."}}, "run_times": {"this_property": ["r²SCAN+rVV10 single point with band energies, 6 runs (60 atoms, 18 k-points): from 12 s (bands at 25 k-points) to 75 s (bands at 210 k-points) on 16 vCPUs (Intel Xeon), summing to 3.9 min.", "BoltzTraP2, band interpolation and Boltzmann transport (60 atoms, 10 bands, 349 irreducible k-points): 10 s on 4 vCPUs (Intel Xeon).", "Together these used 63 vCPU-minutes."]}}